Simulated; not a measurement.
{"formula": "CoNb2O6", "space_group": "Pbcn", "property": "the electronic and static permittivities, Born charges and optical vibrations at Γ", "method": {"name": "the dielectric response, starting from the crystal as relaxed in r²SCANh", "program": "our DFT code", "run_in": "r²SCAN, with HSE06's ε∞", "as_run": ["A magnet's response isn't set up here in r²SCANh, so the crystal was relaxed again in r²SCAN. Its cell is then 0.2% larger, and its gap on the k-mesh is 1.45 eV."], "in_general": "Perturbation theory gives the electronic permittivity and, except in most magnets, the Born charges. Where it can't take the ground state's functional, another stands in. Harmonic vibrations give the ions' part. Against measurements, r²SCAN's electronic permittivity was typically 5% off (HSE06's 2%), at worst 31% high or 66% low, and the top frequency 3%. Across 120 crystals, r²SCAN's static permittivity was typically 4% off below 20, and 21% above. Our DFT code gives the electrons' response and force constants. A repeat uses VASP. Our own scripts take slopes where runs give only forces or Berry phases, impose symmetry and sum rules, find the modes, and apply Gonze and Lee's formulas.", "caveats": ["Our DFT code calculated the vibrations at Γ and the Born charges in r²SCAN, from the forces and the Berry phases with atoms moved, for the relaxed crystal, in its magnetic order. Perturbation theory here doesn't take that functional with spin, so the electronic permittivity is HSE06's, on the same structure. In our tests HSE06's electronic permittivity was 5% below the measured one in MnO, and 7 to 25% below PBEsol+U's in four oxides."]}, "notes": ["A magnet's response isn't set up here in r²SCANh, so the crystal was relaxed again in r²SCAN. Its cell is then 0.2% larger, and its gap on the k-mesh is 1.45 eV.", "Our DFT code calculated the vibrations at Γ and the Born charges in r²SCAN, from the forces and the Berry phases with atoms moved, for the relaxed crystal, in its magnetic order. Perturbation theory here doesn't take that functional with spin, so the electronic permittivity is HSE06's, on the same structure. In our tests HSE06's electronic permittivity was 5% below the measured one in MnO, and 7 to 25% below PBEsol+U's in four oxides."], "values": {"electronic_permittivity": "5.02 (in HSE06, on the structure from r²SCAN)", "static_permittivity": 24.5, "refractive_index": "2.24 (in HSE06, on the structure from r²SCAN)", "birefringence": "0.12 (in HSE06, on the structure from r²SCAN)", "lowest_optical_vibration_at_Γ_in_cm⁻¹": "74 (in r²SCAN)", "highest_vibration_at_Γ_without_the_longitudinal_shift_in_cm⁻¹": "853 (in r²SCAN)", "highest_vibration_at_Γ_with_the_longitudinal_shift_in_cm⁻¹": 866}, "structure": {"cell": {"a": 14.107, "b": 5.719, "c": 5.027}, "sites": [["Co", "4c", 0, 0.1577, 0.25], ["Nb", "8d", 0.1596, 0.3184, 0.7475], ["O", "8d", 0.0786, 0.1188, 0.9072], ["O", "8d", 0.0957, 0.3941, 0.4241], ["O", "8d", 0.2444, 0.3756, 0.077]], "relaxed_in": "r²SCANh", "starting_structure": "a measured one from the Crystallography Open Database"}, "notes_on_the_results": {"notes": ["Electronic permittivity ε∞, with the ions held: 4.95 along a, 4.79 along b and 5.33 along c, with a mean of 5.02. Well below the gap and above the vibrations, the mean gives a refractive index of 2.240, and the birefringence is 0.120.", "Born charges in e, as means over directions: Co +2.58 (principal values +2.31, +2.33 and +3.10), Nb +6.38 (principal values +5.47, +6.26 and +7.40), O1 −2.24 (principal values −4.19, −1.42 and −1.12), O2 −2.60 (principal values −4.23, −2.47 and −1.10), O3 −2.82 (principal values −4.92, −2.53 and −1.03).", "Static permittivity, with the ions free and the cell held: 18.6 along a, 20.9 along b and 34.0 along c, with a mean of 24.5. Of the 19.5 that the ions add to the mean, 3.57 comes from the vibration at 221 cm⁻¹ (kinetic energy 74% O and 26% Nb), 2.66 from that at 235 cm⁻¹ (49% O, 36% Nb and 15% Co) and 2.42 from that at 250 cm⁻¹ (52% O and 41% Nb). The lowest vibration that adds 0.1 or more is at 126 cm⁻¹ (79% Nb and 16% Co), and adds 0.79. The polar vibrations' mean frequency, weighted by what each adds and taken over inverse squares, is 230 cm⁻¹.", "Optical vibrations at Γ, without the longitudinal shift, run from 74 to 853 cm⁻¹, and number 105. The lowest one's kinetic energy is 77% Nb and 23% O, and the highest one's 86% O and 14% Nb. With the field that a long polar wave brings, the highest frequency in any direction is 866 cm⁻¹.", "For comparison, the crystal was relaxed again and calculated wholly in PBEsol, with a U of 3.32 eV on Co. Its volume there is 0.3% smaller. That gives a mean electronic permittivity of 6.04 and a static one of 25.5, with the lowest vibration at 73 cm⁻¹."]}, "run_times": {"this_calculation": ["Our DFT code, r²SCAN single point (36 atoms, 24 k-points, spin-polarised): 63 s on 4 vCPUs (Intel Xeon).", "Our DFT code, r²SCAN single point (36 atoms, 100 k-points, spin-polarised): 73 s on 16 vCPUs (Intel Xeon).", "Our DFT code, r²SCAN relaxation (36 atoms, 24 k-points, spin-polarised, 6 steps): 16 s on 16 vCPUs (AMD EPYC).", "Our DFT code, r²SCAN single point with band energies, 2 runs (36 atoms, 100 k-points, spin-polarised): 30 s (bands at 48 k-points) and 58 s (bands at 11 k-points) on 16 vCPUs.", "Our DFT code, r²SCAN finite-difference Γ-point phonons with their ground state (36 atoms, 60 k-points, spin-polarised): 31 min on 16 vCPUs (AMD EPYC).", "Our DFT code, r²SCAN single point with Berry-phase polarisation, 28 runs (36 atoms, 168 k-points, spin-polarised): 9.3 to 52 min each on 16 vCPUs, summing to 9.3 h.", "Our DFT code, HSE06 single point (36 atoms, 24 k-points, spin-polarised): 99 s on 16 vCPUs (AMD EPYC).", "Our DFT code, HSE06 DFPT permittivity and Born charges with their ground state (36 atoms, 24 k-points, spin-polarised): 41 min on 32 vCPUs (AMD EPYC).", "Our DFT code, PBEsol+U single point, 2 runs (36 atoms, 24 k-points, spin-polarised): 26 s to 2.6 min each on 4 vCPUs.", "Our DFT code, PBEsol+U single point (36 atoms, 100 k-points, spin-polarised): 36 s on 16 vCPUs (Intel Xeon).", "Our DFT code, PBEsol+U search for the lowest filling of the orbitals (36 atoms, 9 k-points, spin-polarised, light settings): 20 min on 4 vCPUs (Intel Xeon).", "Our DFT code, PBEsol+U relaxation (36 atoms, 24 k-points, spin-polarised, 5 steps): 17 s on 16 vCPUs (Intel Xeon).", "Our DFT code, PBEsol+U single point with band energies, 3 runs (36 atoms, 100 k-points, spin-polarised): from 41 s (bands at 19 k-points) to 58 s (bands at 49 k-points) on 16 vCPUs, summing to 2.3 min.", "Our DFT code, PBEsol+U DFPT Γ-point phonons, permittivity and Born charges with their ground state (36 atoms, 40 k-points, 160-point k-mesh for the field's response in a reduced basis, spin-polarised): 39 min on 16 vCPUs (AMD EPYC).", "Together these used 194 vCPU-hours."]}}